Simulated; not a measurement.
{"formula": "NH4PO2F2", "space_group": "Pnma", "property": "band gap", "method": {"name": "HSE06, without phonons or spin–orbit coupling, but for the values that name the coupling", "program": "dft", "known_error": "In our tests on crystals of molecules or rare-gas atoms, HSE06's gap was 2 to 4.6 eV narrower than our G₀W₀'s and 3.8 narrower than one measured band gap, though 0.3 above one edge of absorption."}, "notes": ["Coordinates of k are in the reciprocal axes of the conventional cell."], "structure": {"cell": {"a": 7.666, "b": 6.474, "c": 7.73}, "sites": [["N", "4c", 0.1152, 0.25, 0.1404], ["H", "4c", 0.1384, 0.25, 0.0103], ["H", "4c", 0.2311, 0.25, 0.2046], ["H", "8d", 0.0431, 0.1205, 0.1734], ["P", "4c", 0.1228, 0.25, 0.6718], ["O", "8d", 0.1219, 0.052, 0.7673], ["F", "4c", 0.2807, 0.25, 0.5434], ["F", "4c", 0.4734, 0.25, 0.9661]], "relaxed_in": "r²SCAN+rVV10", "starting_structure": "a measured one from the Crystallography Open Database"}, "values": {"band_gap_eV": 7.4, "gap_type": "indirect", "valence_top_at": "zone-boundary point k = (0.5, 0, 0.5)", "conduction_bottom_at": "Γ", "least_direct_gap_eV": 7.47, "least_direct_gap_at": "Γ", "band_gap_with_spin_orbit_eV": 7.4}, "ground_state": {"method": "r²SCAN+rVV10", "program": "dft", "energy_above_hull_meV_per_atom": 0, "band_gap_eV": 6.1, "magnetic_order": "none"}, "notes_on_the_results": {"notes": ["Spin–orbit coupling doesn't change the gap in r²SCAN on this structure, and so is taken not to change HSE06's.", "The remaining notes are on the crystal's structure and ground state.", "Its volume ends 7% smaller than in the measured structure from which it began. The calculation leaves out thermal and zero-point expansion."]}, "run_times": {"this_property": ["HSE06 single point with band energies (40 atoms, 3×3×3 k-mesh, bands at 7 k-points): 24 s on 16 vCPUs (AMD EPYC).", "r²SCAN single point (40 atoms, 36 k-points): 16 s on 4 vCPUs (AMD EPYC).", "r²SCAN single point (40 atoms, 96 k-points): 7 s on 16 vCPUs (AMD EPYC).", "r²SCAN single point with band energies, 2 runs (40 atoms, 36 k-points): 7 s (bands at 8 k-points) and 10 s (bands at 35 k-points) on 16 vCPUs (AMD EPYC).", "r²SCAN+SOC single point with band energies (40 atoms, 36 k-points, with a search for the band edges over many further k-points): 19 s on 16 vCPUs (AMD EPYC).", "Together these used 19 vCPU-minutes.", "Of these, the runs added for a study of the band edges with spin–orbit coupling (methods run: r²SCAN, r²SCAN+SOC) used 13 vCPU-minutes.", "A calculation may also rest on runs that weren't added for it."]}}